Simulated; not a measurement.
{"formula": "Cd2GeTe4", "space_group": "I-4", "property": "spin–orbit splittings at the band edges", "method": {"name": "r²SCAN with spin–orbit coupling", "program": "dft", "known_error": "In our tests on 11 semiconductors with no atom heavier than tellurium, r²SCAN's split-off energies were typically 5% under the measured ones (in Carrier and Wei, arXiv:cond-mat/0403409), while its gaps are usually too narrow, and its spin splittings have had only one test against measurement (Sakano et al., arXiv:1205.3005)."}, "notes": ["The bands, and so the gap, were made self-consistent with spin–orbit coupling, with no atom moved.", "The remaining notes are on the crystal's structure and ground state.", "Without spin–orbit coupling, a narrow gap in r²SCAN+rVV10 of a compound of Sb, Te, Hg or Tl can be too wide as well as too narrow.", "With spin–orbit coupling a gap in r²SCAN+rVV10 is usually too narrow, so it needn't be nearer the real one than the gap without."], "values": {"r²SCAN_gap_without_the_coupling_eV": 0.92, "r²SCAN_gap_with_the_coupling_eV": 0.67, "valence_top_at": "Γ", "conduction_bottom_at": "Γ", "valence_split_off_energy_eV": 0.79, "valence_spin_splitting_meV": 0, "valence_spin_splitting_coefficient_α_eV_Å": 0.3, "conduction_spin_splitting_meV": 0, "conduction_spin_splitting_coefficient_α_eV_Å": 0.23}, "structure": {"cell": {"a": 6.153, "c": 12.134}, "sites": [["Cd", "2a", 0, 0, 0], ["Cd", "2c", 0, 0.5, 0.25], ["Ge", "2b", 0, 0, 0.5], ["Te", "8g", 0.2009, 0.2626, 0.6341]], "relaxed_in": "r²SCAN+rVV10", "starting_structure": "a calculated one, made by putting other elements into a structure from the Materials Project or the Crystallography Open Database and relaxing it with the learned potential PET-OMat"}, "ground_state": {"method": "r²SCAN+rVV10", "program": "dft", "energy_above_hull_meV_per_atom": 5, "magnetic_order": "none"}, "notes_on_the_results": {"notes": ["Without the coupling, the valence edge at Γ has three levels within 217 meV. With it, the second pair of levels there lies 136 meV lower than the first, and the third 879 meV lower. That fits one threefold level which the crystal field has split, with a split-off energy of 790 meV, though the levels' orbitals weren't examined.", "Without the coupling, the conduction edge isn't a threefold level that lies clear of the other bands, so it gets no split-off energy.", "Spins at the valence edge: the band's two branches lie within 1 meV of each other. Near Γ they part by 2αk, with a linear coefficient α of 0.30 eV Å across [0 0 1] and next to nothing along it. The two branches carry next to no spin.", "Spins at the conduction edge: the band's two branches lie within 1 meV of each other. Near Γ they part by 2αk, with a linear coefficient α of 0.23 eV Å across [0 0 1] and next to nothing along it. The spins turn the opposite way to k as k goes round the point, in Dresselhaus's pattern. Their component along any one axis makes up at most 50% of their squared length, with each direction of k weighted by its splitting squared. Rashba's pattern makes up 0% of the spins' squared length, with the same weights."]}, "run_times": {"this_property": ["r²SCAN single point, 2 runs (7 atoms): 9 s (36 k-points) and 23 s (200 k-points) on 4 vCPUs (Intel Xeon).", "r²SCAN single point with band energies, 2 runs (7 atoms, 5×5×5 k-mesh): 15 s (bands at 3 k-points) and 29 s (bands at 87 k-points) on 4 vCPUs (Intel Xeon).", "r²SCAN+SOC single point with band energies (7 atoms, 75 k-points, with a search for the band edges over many further k-points): 32 s on 16 vCPUs (Intel Xeon).", "Together these used 14 vCPU-minutes."]}}